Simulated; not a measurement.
{"formula": "Mg8Rh2Ag", "space_group": "Cmmm", "property": "orbital make-up of the electronic states", "method": {"name": "r²SCAN, with Löwdin's projections of the states", "program": "our DFT code", "known_error": "In our tests on 61 crystals, our DFT code and VASP agreed within 0.05 eV on a centre and 1 point on a share nine times in ten, but another choice of orbitals often changes a share by 10 to 60% of itself, and typically moves a centre by 0.1 eV, or by 0.3 for an early metal's d and 0.7 for a metal's p."}, "notes": ["Our DFT code projects the states on free atoms' orbitals, made orthogonal by Löwdin's method, and our own script averages over energy, so counts and shares are approximate.", "A shell's centre is the mean energy of the middle 80% of its filled states, over all its element's atoms, and its marks are the means around their 10% and 90% points. Its count includes its share of the bonds, so a formally empty shell has one too.", "Energies are from the Fermi level, and states are counted down to −12 eV. A shell may have gaps between its marks, so its centre is a mean and needn't be a level. Weight in a distant band can pull a mark far out, and the centre too.", "Densities of states are of both spins, and are converged to about 5%, except beside narrow peaks and in dips. Those at the Fermi level are averaged over about 0.1 eV, so beside a steep edge they take in its tail."], "caution": "Some of these results are doubtful; see the notes after them.", "values": {"filled_shells": {"Rh 4d": {"electrons_per_atom": 8.9, "centre_eV": -2.18, "lower_mark_eV": -3.3, "upper_mark_eV": -1.0}, "Ag 4d": {"electrons_per_atom": 9.9, "centre_eV": -5.41, "lower_mark_eV": -5.6, "upper_mark_eV": -4.9}}, "states_at_the_fermi_level_per_eV_per_atom": 0.45, "mean_states_per_eV_per_atom_in_ranges_from_the_fermi_level": {"−1.5 to 0 eV": 0.52, "−0.3 to 0 eV": 0.47, "0 to 0.3 eV": 0.42, "0 to 1.5 eV": 0.34}, "shares_at_the_fermi_level_percent": {"Rh 4d": 24, "Ag 4d": 1, "the rest": 75}, "states_at_the_fermi_level_per_eV_per_atom_of_its_element": {"Rh 4d": 0.6, "Ag 4d": 0.027}}, "structure": {"cell": {"a": 8.401, "b": 11.015, "c": 4.483}, "sites": [["Mg", "4g", 0.3366, 0, 0], ["Mg", "4i", 0, 0.2583, 0], ["Mg", "8q", 0.1754, 0.1356, 0.5], ["Rh", "4j", 0, 0.3797, 0.5], ["Ag", "2a", 0, 0, 0]], "relaxed_in": "r²SCAN", "starting_structure": "a calculated one from the Alexandria database"}, "ground_state": {"method": "r²SCAN", "program": "our DFT code", "energy_above_hull_meV_per_atom": 67, "magnetic_order": "none"}, "notes_on_the_results": {"notes": ["Within 1.5 eV of the Fermi level the density of states, per eV and atom and averaged over about 0.1 eV, is highest (0.92) at −1.45 eV. Within 1.5 eV of the Fermi level it is lowest (0.22) at the upper end of that range.", "The rest of the states lies in shells that aren't named, such as most elements' outer s, or in no orbital, as between the atoms. At the Fermi level it is so large that the named shells are a poor description. Most metals' empty p shells aren't projected on, so their neighbours' counts and shares take in part of that weight."]}, "run_times": {"this_property": ["Our DFT code, r²SCAN single point with density of states (11 atoms, 288 k-points, 1,500-point k-mesh for the density of states): 15 s on 16 vCPUs (AMD EPYC)."]}}